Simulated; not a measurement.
{"formula": "BP", "space_group": "F-43m", "property": "a dopant's or impurity's charge states, levels and formation energy", "of": {"defect": "Al on B's site"}, "series": ["Guests on B's site in BP (F-43m)", "Al on B's site in different crystals"], "results": {"r²SCAN": {"method": {"name": "r²SCAN supercell at one k-point, searched from several starting structures in PBEsol, corrected for its size, and set against HSE06's band edges, with the energies of the states that are stable or nearly so from a larger supercell of 128 atoms at four k-points", "program": "VASP 6.6.1 for the supercells and the alignment of the band edges, and our DFT code for the host's permittivities, gap in HSE06 and competing phases, with our own scripts for the search, the relaxations and the size correction", "known_error": "As it's run here, against 16 measured levels of s and p elements on a site (12 in Si or Ge), this method was 0.09 eV off on average, or 7% of the gap (34% at worst), where guessing mid-gap is 31% off. That passed our mark. It gave no value for 2 more. The tests of the method as it's run here weren't blind: the calculation, and our rules for which values count, were refined after results on those cases had been seen, though nothing was fitted to them. Formation energies were checked only for 8 interstitial 3d metals in Si, and were 0.43 eV (16%) from measured ones on average, and mostly too low.", "formation_energies": "They are VASP's, all raised by 0.01 eV, which is our DFT code's difference from it on single points at a charge of 0, each with its own elements. That is because VASP's PAW files here are lighter."}, "values": {"host_band_gap_in_HSE06_eV": 1.96, "stable_charges": [0], "transition_levels": [], "formation_energy_with_fermi_level_at_valence_band_top_eV": {"0": 2.61}, "formation_energy_with_fermi_level_in_mid_gap_eV": 2.61, "growth_for_these_energies": {"favours_the_defect": "most", "chemical_potentials_from_elements_at_0_K_eV": {"Al": -0.79, "B": -0.26}, "in_equilibrium_with": ["solid AlP from the Materials Project"]}}, "bader_charges": {"method": "Bader's partition of r²SCAN's density in our DFT code, on VASP's structures and spins, in units of e. They are usually much smaller than formal charges.", "by_the_cell's_charge": {"0": {"guest": 2.28, "atom_that_it_replaces": 0.68, "nearest_neighbours": [{"element": "P", "count": 4, "mean_charge": -1.19, "in_the_perfect_crystal": -0.68}]}}}, "second_code": {"method": "Our DFT code repeated the stable states in r²SCAN as single points on VASP's structures and spins, with its own PAW files and its own energies of the elements. It then searched each for a lower electronic state, with the spin free and the atoms held. The structures, the band edges, any change in a larger supercell and any hydrogen-like estimate are taken from the first calculation, so those aren't checked.", "formation_energy_from_the_elements_in_mid_gap": {"VASP_eV": 2.08, "dft_eV": 2.08, "difference_as_percent": 0.2}, "search_by_charge": {"0": "It found no state more than 0.05 eV lower."}}}, "HSE06": {"method": {"name": "HSE06 supercell at one k-point, with the atoms relaxed from where r²SCAN left them after a search in PBEsol, and corrected for its size, with r²SCAN's changes of energy in a larger supercell of 128 atoms at four k-points", "program": "Our DFT code, after the semilocal runs in VASP 6.6.1, with our own scripts for the search, the relaxations and the size correction", "known_error": "As it's run here, against 18 measured levels of s and p elements on a site (13 in Si or Ge), this method was 0.08 eV off on average, or 9% of the gap (36% at worst), and mostly too high, where guessing mid-gap is 32% off. That passed our mark. The tests of the method as it's run here weren't blind: the calculation, and our rules for which values count, were refined after results on those cases had been seen, though nothing was fitted to them."}, "values": {"host_band_gap_eV": 1.96, "stable_charges": [0], "transition_levels": []}}, "DD-RSH-CAM": {"method": {"name": "DD-RSH-CAM supercell at one k-point, with the atoms relaxed from where r²SCAN left them after a search in PBEsol, and corrected for its size, with r²SCAN's changes of energy in a larger supercell of 128 atoms at four k-points", "program": "Our DFT code, after the semilocal runs in VASP 6.6.1, with our own scripts for the search, the relaxations and the size correction", "known_error": "As it's run here, against 16 measured levels of s and p elements on a site (13 in Si or Ge), this method was 0.10 eV off on average, or 10% of the gap (42% at worst), and mostly too high, where guessing mid-gap is 31% off. That passed our mark. It gave no value for 2 more. The tests of the method as it's run here weren't blind: the calculation, and our rules for which values count, were refined after results on those cases had been seen, though nothing was fitted to them."}, "values": {"host_band_gap_eV": 1.95, "stable_charges": [0], "transition_levels": []}}}, "agreement": "The functionals r²SCAN, HSE06 and DD-RSH-CAM agree that this defect stays neutral, with no donor or acceptor level. These results aren't independent: the hybrids start from r²SCAN's structures and spins, or from each other's, and try no other charge, and r²SCAN takes HSE06's band edges.", "formation_energy_from_the_elements_in_mid_gap": {"about": "The guest comes from its element at 0 K, and any atom that it replaces returns to its own, so no compound limits their chemical potentials. The Fermi level is in the middle of HSE06's gap, and each method has its own lowest charge there. The elements have r²SCAN's structures and magnetic orders in each method, but for weak moments and moves worth under 0.05 eV, and any change that r²SCAN found in a larger supercell is added in each. Unless it's noted otherwise, the r²SCAN and rev-vdW-DF2 values are VASP's, shifted by our DFT code's difference from it on single points in r²SCAN. The HSE06 value comes from the same code and supercells as its levels, with no dispersion forces. The rev-vdW-DF2 value comes from single points in VASP on r²SCAN's structures and spins, at each charge within 0.5 eV of the lowest in r²SCAN. HSE06's and rev-vdW-DF2's formation energies haven't been checked against measurements.", "r²SCAN": {"program": "VASP, shifted towards our DFT code", "charge": 0, "energy_eV": 2.08}, "HSE06": {"program": "our DFT code", "charge": 0, "energy_eV": 1.99, "by_charge_with_fermi_level_at_valence_band_top_eV": {"0": 1.99}}, "rev-vdW-DF2": {"program": "VASP, shifted towards our DFT code", "charge": 0, "energy_eV": 2.07}, "agreement": {"on_the_sign": "they agree", "spread_eV": 0.09, "spread_as_percent_of_the_mean_size": 4}}, "explaining_quantities": {"about": "These are for the first supercell, and the charges that came out stable, except those whose energy is only an estimate. Each functional relaxes from the last one's structure, and stops once it's predicted to gain under 8 meV more (16 in r²SCAN, after its first step), so distances may be a few hundredths of an Å off its own minimum, or still the last one's. One k-point can split bonds that should be equal, by as much as 6% for a soft centre in a narrow gap, and so a splitting of that size doesn't show a real distortion. A guest's move off its site may be false too. Orbitals are Kohn–Sham ones at the supercell's one k-point, which misses the band edges, and count from that functional's own valence-band top with no correction for the cell's charge, so they aren't transition levels. The nearest atoms needn't all be bonded.", "host_band_edges_on_r²SCAN's_structure_with_the_mean_potentials_aligned": {"r²SCAN": {"valence_band_top_eV": 0.0, "conduction_band_bottom_eV": 1.44}, "HSE06": {"valence_band_top_eV": -0.38, "conduction_band_bottom_eV": 1.58}}, "host_static_permittivity_in_r²SCAN_principal_values": [8.8, 8.8, 8.8], "r²SCAN": {"moments_and_shares": "within VASP's atomic spheres", "nearest_atoms_of_the_replaced_atom_Å": {"P": [1.96, 1.96, 1.97, 1.97]}, "by_charge": {"0": {"nearest_atoms_Å": {"P": [2.17, 2.17, 2.17, 2.17]}, "guest_off_its_site_Å": 0.01, "largest_move_of_a_host_atom_Å": 0.21, "the_cell's_moment_μB": 0, "highest_filled_orbital": {"eV": -0.17, "percent_on_the_guest": 3}, "lowest_empty_orbital": {"eV": 1.99, "percent_on_the_guest": 2}}}}, "HSE06": {"moments_and_shares": "Hirshfeld's and Voronoi's, in our DFT code", "nearest_atoms_of_the_replaced_atom_Å": {"P": [1.96, 1.96, 1.97, 1.97]}, "by_charge": {"0": {"nearest_atoms_Å": {"P": [2.18, 2.18, 2.19, 2.19]}, "guest_off_its_site_Å": 0.01, "largest_move_of_a_host_atom_Å": 0.23, "the_cell's_moment_μB": 0, "highest_filled_orbital": {"eV": -0.24, "percent_on_the_guest": 4}, "lowest_empty_orbital": {"eV": 2.53, "percent_on_the_guest": 2}}}}, "DD-RSH-CAM": {"moments_and_shares": "Hirshfeld's and Voronoi's, in our DFT code", "nearest_atoms_of_the_replaced_atom_Å": {"P": [1.96, 1.96, 1.97, 1.97]}, "by_charge": {"0": {"nearest_atoms_Å": {"P": [2.18, 2.18, 2.19, 2.19]}, "guest_off_its_site_Å": 0.01, "largest_move_of_a_host_atom_Å": 0.23, "the_cell's_moment_μB": 0, "highest_filled_orbital": {"eV": -0.22, "percent_on_the_guest": 4}, "lowest_empty_orbital": {"eV": 2.51, "percent_on_the_guest": 2}}}}}, "structure": {"host": {"relaxed_in": "r²SCAN", "relaxed_by": "our DFT code", "cell": {"a": 4.536}, "sites": [["B", "4a", 0, 0, 0], ["P", "4c", 0.25, 0.25, 0.25]], "starting_structure": "a measured one from the Crystallography Open Database"}, "defect_in_r²SCAN": {"supercell_vectors_Å": [[-6.804, 0.0, 6.804], [0.0, 6.804, 6.804], [-6.804, 6.804, 0.0]], "the_16_nearest_atoms_from_the_guest_by_charge_Å": {"0": [["P", -1.25, -1.25, 1.25], ["P", 1.25, 1.25, 1.26], ["P", -1.26, 1.26, -1.25], ["P", 1.26, -1.26, -1.25], ["B", -0.01, 2.29, -2.28], ["B", 2.29, -0.01, -2.28], ["B", 0.01, -2.3, -2.28], ["B", -2.3, 0.01, -2.29], ["B", -2.29, 2.29, 0.01], ["B", 2.29, -2.29, 0.01], ["B", 2.29, 2.3, 0.01], ["B", -2.3, -2.3, 0.01], ["B", 0.0, 2.29, 2.3], ["B", -2.29, 0.0, 2.31], ["B", 0.0, -2.29, 2.3], ["B", 2.29, 0.0, 2.31]]}}}, "notes": {"on all the methods": ["Charges from +2 to −2 were calculated, in a supercell of 54 atoms whose images lie 9.6 Å apart. There, at one mean-value k-point, away from Γ, VASP relaxed 19 defect structures with PBEsol, and then, with r²SCAN, the best at each charge that the defect held. A relaxation stops, often at its first step in the second functional, once it is predicted to gain under 4 meV more in the first or 8 meV in the second (16 after its first step), and that gain is counted. One that runs out of steps may have up to 50 meV left. The size correction (after Kumagai and Oba) uses a static permittivity of 8.8. Of the structures in PBEsol, 4 began from random distortions, at a charge of 0. Where PBEsol left other forms near the best there, the lowest few were relaxed in r²SCAN too. That stage found no clearly lower state that is counted.", "An electron that might trap itself beside it wasn't sought.", "Only the nearest neighbours are listed, so longer bonds may be left out.", "Every value leaves out spin–orbit coupling, which in r²SCAN hardly changes the host's gap.", "The host was relaxed with its symmetry kept. On a coarser k-mesh that both codes took, VASP's gap with the supercell's PAW files differs from our DFT code's in HSE06 by −0.009 eV (−0.5%), and in DD-RSH-CAM by +0.012 eV (+0.6%).", "DD-RSH-CAM's share of exact exchange comes from the electronic permittivity in r²SCAN, and wasn't made self-consistent. Fitted to the screening in the random-phase approximation on r²SCAN's bands, its inverse range is 1.42 Å⁻¹.", "The search can still miss a lower structure. In 91 settled defects of a random sample, twelve further random starting structures at each charge that they held lowered the least energy at some Fermi level by over 0.1 eV in 11, in r²SCAN's first supercell. The median of those falls was 0.4 eV (17% of the gap), and the largest 1.9 eV. Counting unstable charges too, 27 of 424 states fell by over 0.1 eV. This record's values include no such further random structures.", "To scale any error here, 0.1 eV is 5.1% of this crystal's gap in HSE06. The tests and other runs of ours that the methods' notes cite mostly used earlier builds of the programs."], "on r²SCAN": ["Aligned by the mean electrostatic potential, HSE06's valence-band top lies 0.38 eV below r²SCAN's, and its conduction-band bottom 0.14 eV above r²SCAN's, whose gap is 1.44 eV with the supercell's settings. Unless it is said below, a deep level stays put while those edges move, so its depth changes by that edge's shift.", "With r²SCAN, VASP also relaxed the states that are stable or nearly so in a larger supercell, of 128 atoms whose images lie 12.8 Å apart, and corrected them likewise. That changed their energies by −0.23 eV at 0. In that cell they and the perfect crystal were last relaxed with four k-points in place of one, which by itself changed their energies by up to 0.01 eV. The results include those changes, while the structures are the first cell's. Any other charge takes the change of the nearest one that was repeated. Counting from the valence-band top, the first cell alone gave no level in the gap. A still larger cell might move the formation energy by up to as much again, either way.", "The defect is neutral at every Fermi level, with no level in the gap.", "At a charge of 0, it has 4 P at 2.17 Å, where B had 4 P at 1.96 Å.", "The chemical potentials rest on energies at 0 K in r²SCAN, by our DFT code, of the elements, the host and any competing phases, each relaxed within its symmetry and searched for lower magnetic states in small cells. Those phases were picked from lists of known and predicted crystals by earlier calculations and learned potentials' estimates, so one may have been missed. Unmeasured cells that seem to be only the host with a little of the guest weren't counted.", "The formation energy depends only on the difference between the two chemical potentials, and other pairs may give the same."], "on HSE06": ["Our DFT code then relaxed the perfect cell and one of the defect's structures in HSE06, on the same lattice. The perfect cell's atoms hardly moved. The valence-band top is the perfect cell's highest level, moved by HSE06's step from its k-point to the true top, and the gap of 2.0 eV is HSE06's by our DFT code.", "At each structure's end our DFT code searched for a lower electronic state, with the net spin free. The atoms were held in that search, so it can miss a state that is lower only once they have moved. For the states that count it found none more than 0.03 eV lower.", "With r²SCAN, VASP also relaxed the states that are stable or nearly so in a larger supercell, of 128 atoms whose images lie 12.8 Å apart, and corrected them likewise. That changed their energies by −0.23 eV at 0. In that cell they and the perfect crystal were last relaxed with four k-points in place of one, which by itself changed their energies by up to 0.01 eV. HSE06 wasn't run in that cell, and its energies at those charges are given the same changes. Any other charge takes the change of the nearest one that was repeated.", "The defect is neutral at every Fermi level, with no level found in the gap. No positive state was found to be stable in the gap. No negative state was found to be stable in the gap.", "Counting from the valence-band top, the study from r²SCAN's energies, in the same gap, has no level in the gap.", "At a charge of 0, it has 4 P at 2.19 Å, where B had 4 P at 1.96 Å.", "The defect's own relaxation in HSE06 gained 0.02 eV at 0."], "on DD-RSH-CAM": ["Our DFT code then relaxed the perfect cell and one of the defect's structures in DD-RSH-CAM, on the same lattice. The perfect cell's atoms hardly moved. The valence-band top is the perfect cell's highest level, moved by DD-RSH-CAM's step from its k-point to the true top, and the gap of 2.0 eV is DD-RSH-CAM's by our DFT code. DD-RSH-CAM's share of exact exchange falls from 100% at short range to 11% at long range, which is the inverse of the crystal's electronic permittivity, and is half way between at 0.3 Å.", "At each structure's end our DFT code searched for a lower electronic state, with the net spin free. The atoms were held in that search, so it can miss a state that is lower only once they have moved. For the states that count it found none more than 0.03 eV lower.", "With r²SCAN, VASP also relaxed the states that are stable or nearly so in a larger supercell, of 128 atoms whose images lie 12.8 Å apart, and corrected them likewise. That changed their energies by −0.23 eV at 0. In that cell they and the perfect crystal were last relaxed with four k-points in place of one, which by itself changed their energies by up to 0.01 eV. DD-RSH-CAM wasn't run in that cell, and its energies at those charges are given the same changes. Any other charge takes the change of the nearest one that was repeated.", "The defect is neutral at every Fermi level, with no level found in the gap. No positive state was found to be stable in the gap. No negative state was found to be stable in the gap.", "Counting from the valence-band top, the study from r²SCAN's energies, in HSE06's gap of 2.0 eV, has no level in the gap.", "At a charge of 0, it has 4 P at 2.19 Å, where B had 4 P at 1.96 Å.", "The defect's own relaxation in DD-RSH-CAM gained 0.02 eV at 0."]}, "run_times": ["HSE06 single point, with a search for lower states, in our DFT code (54 atoms): 9 s on one H200.", "HSE06 relaxation, with a search for lower states, in our DFT code, 2 runs (54 atoms): 11 to 12 s each on one H200.", "HSE06 band edges of the host in our DFT code (2 atoms): 4 s on 16 vCPUs (AMD EPYC).", "DD-RSH-CAM single point, with a search for lower states, in our DFT code (54 atoms): 12 s on one H200.", "DD-RSH-CAM relaxation, with a search for lower states, in our DFT code, 2 runs (54 atoms): 9 to 15 s each on one H200.", "DD-RSH-CAM band edges of the host in our DFT code (2 atoms): 5 s on 16 vCPUs (AMD EPYC).", "HSE06 single point of a reference in our DFT code, 2 runs (1 to 12 atoms): 11 to 18 s each on 8 vCPUs (AMD EPYC).", "r²SCAN single point, with a search for lower states, in our DFT code, 2 runs (54 atoms): 19 to 30 s each on 8 vCPUs (AMD EPYC, Intel Xeon).", "r²SCAN single point of a reference in our DFT code, 2 runs (1 to 12 atoms): 3 s each on 8 vCPUs (AMD EPYC)."]}